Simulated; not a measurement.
{"formula": "ZnAuF5", "space_group": "P-1", "property": "refractive index and optical absorption", "method": {"name": "r²SCAN by independent particles, moved to HSE06's gap, without excitons, local fields, phonons or spin–orbit coupling", "program": "dft", "known_error": "In our tests on 54 crystals with direct gaps over 1.2 eV, it missed the refractive index measured below the gap by 3% on average, while Abbe numbers were about a quarter too high, and absorption near the edge was often only half the measured."}, "notes": ["If p, d or f levels of Au form a band edge, spin–orbit coupling mixes them, which can brighten a weak or forbidden transition, though not one that parity forbids, and can shrink the spread between polarisations.", "If this gap lies between the filled and the empty d levels of Au, excitations within that shell can absorb light far below it.", "The onsets share the error of HSE06's gap. In our one test on a compound with trivalent Cu, Ag or Au, the mixed-valent AgO, HSE06's gap was a few tenths of an eV narrower than the measured one, though it often overstates other metals' gaps between d levels.", "Coordinates of k are in the reciprocal axes of the conventional cell.", "The remaining notes are on the crystal's structure and ground state.", "In our tests on compounds of Rh, Ir, Pd, Pt or Au with oxygen or a halogen, the gap in r²SCAN was typically 30 to 50% narrower than HSE06's, which may itself be too wide."], "caution": "Some of these results are doubtful; see the notes after them.", "structure": {"cell": {"a": 3.826, "b": 4.987, "c": 5.479, "alpha": 91.11, "beta": 98.07, "gamma": 109.31}, "sites": [["Zn", "1a", 0, 0, 0], ["Au", "1g", 0, 0.5, 0.5], ["F", "1d", 0.5, 0, 0], ["F", "2i", 0.1414, 0.3699, 0.8165], ["F", "2i", 0.1875, 0.2345, 0.3429]], "relaxed_in": "r²SCAN", "starting_structure": "a calculated one, made by putting other elements into a structure from the Materials Project or the Crystallography Open Database and relaxing it with the learned potential PET-OMat"}, "values": {"refractive_index_at_long_wavelengths": 1.68, "electronic_permittivity": 2.83, "refractive_index_at_589_nm": 1.72, "refractive_index_at_589_nm_by_polarisation": {"at 44° from a": 1.52, "at 45° from c": 1.79, "another way at 45° from c": 1.82}, "birefringence_at_long_wavelengths": 0.27, "birefringence_at_589_nm": 0.304, "abbe_number": 26, "onset_of_direct_absorption_at_1_per_μm_eV": 4.15, "onset_above_band_gap_eV": 0.31, "onset_of_direct_absorption_at_10_per_μm_eV": 4.25, "direct_absorption_at_589_nm_per_μm": 0, "efficiency_of_an_ideal_solar_cell_0.5_μm_thick_by_direct_absorption_percent": 0.0}, "ground_state": {"method": "r²SCAN", "program": "dft", "energy_above_hull_meV_per_atom": 11, "magnetic_order": "none"}, "notes_on_the_results": {"notes": ["Every transition is moved up by 1.76 eV, which makes the least direct gap 4.15 eV, as in HSE06. The band gap in HSE06 is 3.84 eV, and without phonons nothing is absorbed between the two.", "The transition across r²SCAN's least direct gap, at the zone-boundary point k = (0.5, 0, −0.5), is weak: its Kane energy 2|p|²/m is 0.53 eV, as a mean over polarisations. No transition at that point up to 3.0 eV higher has a mean Kane energy of 1 eV. But absorption is strong just above that gap, so the transition across the least direct gap doesn't describe the edge.", "Some polarisation reaches 1 per μm at 4.15 eV, and at 4.27 eV all of them do, a spread of 0.13 eV. The first polarisation lies at 17° from b and the last at 40° from a, 87° apart.", "Up to 11 eV, the mean ε₂, smoothed, has peaks of 1.3 at 4.4 eV, 1.7 at 5.8 eV, 2.8 at 7.2 eV and 2.8 at 9.1 eV.", "Spin–orbit coupling, which is left out, widens the least direct gap by 0.10 eV, and may move the onsets by as much.", "In hindsight, the test on AgO probably shows no error of HSE06's."]}, "run_times": {"this_property": ["HSE06 single point (7 atoms, 96 k-points): 12 s on 16 vCPUs (AMD EPYC).", "r²SCAN single point with independent-particle optics, 2 runs (7 atoms, 192 k-points): 17 s (1 k-point for the optics, 11 empty bands) and 8.1 min (22 empty bands) on 4 vCPUs (AMD EPYC).", "Together these used 37 vCPU-minutes."]}}